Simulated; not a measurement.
{"formula": "Ti2CuZn3", "space_group": "Pmm2", "property": "orbital make-up of the electronic states", "method": {"name": "r²SCAN, with Löwdin's projections of the states", "program": "our DFT code", "known_error": "In our tests on 61 crystals, our DFT code and VASP agreed within 0.05 eV on a centre and 1 point on a share nine times in ten, but another choice of orbitals often changes a share by 10 to 60% of itself, and typically moves a centre by 0.1 eV, or by 0.3 for an early metal's d and 0.7 for a metal's p."}, "notes": ["Our DFT code projects the states on free atoms' orbitals, made orthogonal by Löwdin's method, and our own script averages over energy, so counts and shares are approximate.", "A shell's centre is the mean energy of the middle 80% of its filled states, over all its element's atoms, and its marks are the means around their 10% and 90% points. Its count includes its share of the bonds, so a formally empty shell has one too.", "In our tests against measurement (in arXiv:1505.05245 and arXiv:2007.11150), r²SCAN put the d states of Zn and Cd 1.6 to 3.2 eV too high.", "Energies are from the Fermi level, and states are counted down to −12 eV, or −17 for Ti 3d and Zn 3d. A shell may have gaps between its marks, so its centre is a mean and needn't be a level. Weight in a distant band can pull a mark far out, and the centre too.", "Densities of states are of both spins, and are converged to about 5%, except beside narrow peaks and in dips. Those at the Fermi level are averaged over about 0.1 eV, so beside a steep edge they take in its tail.", "The rest of the states lies in shells that aren't named, such as most elements' outer s, or in no orbital, as between the atoms. Most metals' empty p shells aren't projected on, so their neighbours' counts and shares take in part of that weight.", "The remaining notes are on the crystal's structure and ground state.", "r²SCAN can give a metal moments that are too large, or that the real one lacks, and can choose the wrong order."], "caution": "The crystal's structure or ground state is in some doubt; see the notes after the results.", "values": {"filled_shells": {"Ti 3d": {"electrons_per_atom": 3.1, "centre_eV": -1.6, "lower_mark_eV": -4.8, "upper_mark_eV": -0.3}, "Cu 3d": {"electrons_per_atom": 9.7, "centre_eV": -3.35, "lower_mark_eV": -4.1, "upper_mark_eV": -2.5}, "Zn 3d": {"electrons_per_atom": 9.9, "centre_eV": -7.43, "lower_mark_eV": -7.9, "upper_mark_eV": -6.9}}, "states_at_the_fermi_level_per_eV_per_atom": 0.43, "mean_states_per_eV_per_atom_in_ranges_from_the_fermi_level": {"−1.5 to 0 eV": 0.69, "−0.3 to 0 eV": 0.5, "0 to 0.3 eV": 0.51, "0 to 1.5 eV": 0.79}, "shares_at_the_fermi_level_percent": {"Ti 3d": 68, "Cu 3d": 4, "Zn 3d": 1, "the rest": 26}, "states_at_the_fermi_level_per_eV_per_atom_of_its_element": {"Ti 3d": 0.88, "Cu 3d": 0.11, "Zn 3d": 0.013}}, "structure": {"cell": {"a": 2.842, "b": 4.209, "c": 7.296}, "sites": [["Ti", "1a", 0, 0, 0], ["Ti", "1b", 0, 0.5, 0.4811], ["Cu", "1c", 0.5, 0, 0.324], ["Zn", "1c", 0.5, 0, 0.6549], ["Zn", "1d", 0.5, 0.5, 0.158], ["Zn", "1d", 0.5, 0.5, 0.8226]], "relaxed_in": "r²SCAN", "starting_structure": "a calculated one from the Alexandria database"}, "ground_state": {"method": "r²SCAN", "program": "our DFT code", "energy_above_hull_meV_per_atom": 55, "magnetic_order": "ferrimagnetic", "kind_of_order_is_decided_in_this_method": false}, "notes_on_the_results": {"notes": ["Within 1.5 eV of the Fermi level the density of states, per eV and atom and averaged over about 0.1 eV, is highest (1.01) at +1.25 eV. Within 1.5 eV of the Fermi level it is lowest (0.43) at +0.05 eV.", "The remaining notes are on the crystal's structure and ground state.", "The magnetic order is undecided, since the lowest states are too close to rank with confidence."]}, "run_times": {"this_property": ["Our DFT code, r²SCAN single point with density of states (24 atoms, 150 k-points, 864-point k-mesh for the density of states, spin-polarised): 6.5 min on 16 vCPUs (AMD EPYC)."]}}